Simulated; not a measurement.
{"series": "A radical takes an atom from the surface (the surface: 4H-SiC(000-1), with one H on each top C atom; the site: 1; the bond: to H; the atom's end groups: H; the atom's bonds to the solid: 3)", "what_changes": "the etchant", "about": "These values are gathered from the members' own records, and the series may have further members that aren't given here. A pair of members is compared in the methods that have both. The methods disagree on it if two put it in opposite orders, each by more than any stated margin, and it's otherwise too close to tell if one is within that margin. Signs are counted likewise. A percentage is null where the mean size is within the margin. Agreement between methods doesn't show that they're right.", "quantities": [{"quantity": "the barrier from the lowest earlier minimum on the surface to the saddle, in eV", "methods_and_checks": ["Plane-wave PAW DFT on slabs in VASP 6.6.1, with no zero-point terms. A learned potential proposed the structures, r²SCAN+rVV10 converged them, and any other method is a single point on those. For five abstractions of H from silanes and germane by H or Br atoms in the gas, whose measured activation energies are 0.03 to 0.22 eV, r²SCAN+rVV10 and HSE06-D3(BJ) gave no barrier, and CCSD(T) on r²SCAN+rVV10's paths was 67% too low, so all missed our mark. These checks, and any counts of repeated searches, are from calculations in our DFT code, another code. The quickest 26 of 28 steps that were searched afresh in both codes had the same sort of outcome, though in one a search found only a part of the path. Their r²SCAN+rVV10 barriers and other energies differed by a mean 0.018 eV (under 2%), and by at most 0.05 eV but for two reaction energies (0.13 and 0.28 eV), whose searches probably found different products. The other 2 weren't compared. RPBE has no dispersion term, so can put a state that dispersion binds, as it does a large adsorbed molecule, far too high. The methods' agreement is therefore also counted without it. A value “on a cluster” is a hybrid's on the slab, corrected to the named method on a cluster that is cut from it, and so isn't independent of that hybrid's."], "members": [{"member": "CF₃", "note": "Its own record lists a doubt.", "r²SCAN+rVV10": 0.14, "CCSD(T) on a cluster": 0.31, "HSE06-D3(BJ)": 0.2, "rev-vdW-DF2": 0.04, "RPBE": 0.17, "ωB97M-V on a cluster": 0.3}, {"member": "CH₃", "note": "Its own record lists a doubt.", "r²SCAN+rVV10": 0.29, "CCSD(T) on a cluster": 0.47, "HSE06-D3(BJ)": 0.31, "rev-vdW-DF2": 0.16, "RPBE": 0.33, "ωB97M-V on a cluster": 0.47}, {"member": "NF₂", "note": "Its own record lists a doubt.", "r²SCAN+rVV10": 0.77, "CCSD(T) on a cluster": 1.01, "HSE06-D3(BJ)": 0.89, "rev-vdW-DF2": 0.7, "RPBE": 0.92, "ωB97M-V on a cluster": 1.01}], "agreement": {"margin": 0.03, "all methods but CCSD(T) on a cluster and RPBE and ωB97M-V on a cluster": {"on_each_member's_sign": {"agree": 3, "disagree": 0}, "on_each_pair's_order": {"agree": 3, "disagree": 0}}, "all methods": {"on_each_member's_sign": {"agree": 3, "disagree": 0}, "on_each_pair's_order": {"agree": 3, "disagree": 0}}, "HSE06-D3(BJ) against r²SCAN+rVV10": {"on_each_member's_sign": {"agree": 3, "disagree": 0}, "on_each_pair's_order": {"agree": 3, "disagree": 0}, "mean_difference": 0.0667, "mean_absolute_difference_as_percent_of_the_mean_size": 16.7, "mean_absolute_difference_in_changes_between_members_as_percent_of_their_mean_size": 15.9}, "rev-vdW-DF2 against r²SCAN+rVV10": {"on_each_member's_sign": {"agree": 3, "disagree": 0}, "on_each_pair's_order": {"agree": 3, "disagree": 0}, "mean_difference": -0.1, "mean_absolute_difference_as_percent_of_the_mean_size": 25.0, "mean_absolute_difference_in_changes_between_members_as_percent_of_their_mean_size": 9.5}, "CCSD(T) on a cluster against r²SCAN+rVV10": {"on_each_member's_sign": {"agree": 3, "disagree": 0}, "on_each_pair's_order": {"agree": 3, "disagree": 0}, "mean_difference": 0.197, "mean_absolute_difference_as_percent_of_the_mean_size": 49.2, "mean_absolute_difference_in_changes_between_members_as_percent_of_their_mean_size": 11.1}, "RPBE against r²SCAN+rVV10": {"on_each_member's_sign": {"agree": 3, "disagree": 0}, "on_each_pair's_order": {"agree": 3, "disagree": 0}, "mean_difference": 0.0733, "mean_absolute_difference_as_percent_of_the_mean_size": 18.3, "mean_absolute_difference_in_changes_between_members_as_percent_of_their_mean_size": 19.0}, "ωB97M-V on a cluster against r²SCAN+rVV10": {"on_each_member's_sign": {"agree": 3, "disagree": 0}, "on_each_pair's_order": {"agree": 3, "disagree": 0}, "mean_difference": 0.193, "mean_absolute_difference_as_percent_of_the_mean_size": 48.3, "mean_absolute_difference_in_changes_between_members_as_percent_of_their_mean_size": 12.7}}}, {"quantity": "the largest rise on the whole way from the reactants to the products, any desorption included, in eV", "methods_and_checks": ["Plane-wave PAW DFT on slabs in VASP 6.6.1, with no zero-point terms. A learned potential proposed the structures, r²SCAN+rVV10 converged them, and any other method is a single point on those. For five abstractions of H from silanes and germane by H or Br atoms in the gas, whose measured activation energies are 0.03 to 0.22 eV, r²SCAN+rVV10 and HSE06-D3(BJ) gave no barrier, and CCSD(T) on r²SCAN+rVV10's paths was 67% too low, so all missed our mark. These checks, and any counts of repeated searches, are from calculations in our DFT code, another code. The quickest 26 of 28 steps that were searched afresh in both codes had the same sort of outcome, though in one a search found only a part of the path. Their r²SCAN+rVV10 barriers and other energies differed by a mean 0.018 eV (under 2%), and by at most 0.05 eV but for two reaction energies (0.13 and 0.28 eV), whose searches probably found different products. The other 2 weren't compared. RPBE has no dispersion term, so can put a state that dispersion binds, as it does a large adsorbed molecule, far too high. The methods' agreement is therefore also counted without it. A value “on a cluster” is a hybrid's on the slab, corrected to the named method on a cluster that is cut from it, and so isn't independent of that hybrid's."], "members": [{"member": "CF₃", "note": "Its own record lists a doubt.", "r²SCAN+rVV10": 0.29, "CCSD(T) on a cluster": 0.31, "HSE06-D3(BJ)": 0.3, "rev-vdW-DF2": 0.31, "RPBE": 0.27, "ωB97M-V on a cluster": 0.3}, {"member": "CH₃", "note": "Its own record lists a doubt.", "r²SCAN+rVV10": 0.29, "CCSD(T) on a cluster": 0.47, "HSE06-D3(BJ)": 0.31, "rev-vdW-DF2": 0.16, "RPBE": 0.38, "ωB97M-V on a cluster": 0.47}, {"member": "NF₂", "note": "Its own record lists a doubt.", "r²SCAN+rVV10": 1.27, "CCSD(T) on a cluster": 1.22, "HSE06-D3(BJ)": 1.27, "rev-vdW-DF2": 1.25, "RPBE": 1.06, "ωB97M-V on a cluster": 1.24}], "agreement": {"margin": 0.03, "all methods but CCSD(T) on a cluster and RPBE and ωB97M-V on a cluster": {"on_each_member's_sign": {"agree": 3, "disagree": 0}, "on_each_pair's_order": {"agree": 2, "disagree": 0, "too_close_to_tell": 1}}, "all methods": {"on_each_member's_sign": {"agree": 3, "disagree": 0}, "on_each_pair's_order": {"agree": 2, "disagree": 1}}, "HSE06-D3(BJ) against r²SCAN+rVV10": {"on_each_member's_sign": {"agree": 3, "disagree": 0}, "on_each_pair's_order": {"agree": 2, "disagree": 0, "too_close_to_tell": 1}, "mean_difference": 0.01, "mean_absolute_difference_as_percent_of_the_mean_size": 1.6, "mean_absolute_difference_in_changes_between_members_as_percent_of_their_mean_size": 2.0}, "rev-vdW-DF2 against r²SCAN+rVV10": {"on_each_member's_sign": {"agree": 3, "disagree": 0}, "on_each_pair's_order": {"agree": 2, "disagree": 0, "too_close_to_tell": 1}, "mean_difference": -0.0433, "mean_absolute_difference_as_percent_of_the_mean_size": 9.2, "mean_absolute_difference_in_changes_between_members_as_percent_of_their_mean_size": 15.3}, "CCSD(T) on a cluster against r²SCAN+rVV10": {"on_each_member's_sign": {"agree": 3, "disagree": 0}, "on_each_pair's_order": {"agree": 2, "disagree": 0, "too_close_to_tell": 1}, "mean_difference": 0.05, "mean_absolute_difference_as_percent_of_the_mean_size": 13.5, "mean_absolute_difference_in_changes_between_members_as_percent_of_their_mean_size": 23.5}, "RPBE against r²SCAN+rVV10": {"on_each_member's_sign": {"agree": 3, "disagree": 0}, "on_each_pair's_order": {"agree": 2, "disagree": 0, "too_close_to_tell": 1}, "mean_difference": -0.0467, "mean_absolute_difference_as_percent_of_the_mean_size": 17.3, "mean_absolute_difference_in_changes_between_members_as_percent_of_their_mean_size": 30.6}, "ωB97M-V on a cluster against r²SCAN+rVV10": {"on_each_member's_sign": {"agree": 3, "disagree": 0}, "on_each_pair's_order": {"agree": 2, "disagree": 0, "too_close_to_tell": 1}, "mean_difference": 0.0533, "mean_absolute_difference_as_percent_of_the_mean_size": 11.9, "mean_absolute_difference_in_changes_between_members_as_percent_of_their_mean_size": 21.4}}}, {"quantity": "the saddle's energy from the gas, in eV", "methods_and_checks": ["Plane-wave PAW DFT on slabs in VASP 6.6.1, with no zero-point terms. A learned potential proposed the structures, r²SCAN+rVV10 converged them, and any other method is a single point on those. For five abstractions of H from silanes and germane by H or Br atoms in the gas, whose measured activation energies are 0.03 to 0.22 eV, r²SCAN+rVV10 and HSE06-D3(BJ) gave no barrier, and CCSD(T) on r²SCAN+rVV10's paths was 67% too low, so all missed our mark. These checks, and any counts of repeated searches, are from calculations in our DFT code, another code. The quickest 26 of 28 steps that were searched afresh in both codes had the same sort of outcome, though in one a search found only a part of the path. Their r²SCAN+rVV10 barriers and other energies differed by a mean 0.018 eV (under 2%), and by at most 0.05 eV but for two reaction energies (0.13 and 0.28 eV), whose searches probably found different products. The other 2 weren't compared. RPBE has no dispersion term, so can put a state that dispersion binds, as it does a large adsorbed molecule, far too high. The methods' agreement is therefore also counted without it. A value “on a cluster” is a hybrid's on the slab, corrected to the named method on a cluster that is cut from it, and so isn't independent of that hybrid's."], "members": [{"member": "CF₃", "note": "Its own record lists a doubt.", "r²SCAN+rVV10": -0.05, "CCSD(T) on a cluster": 0.16, "HSE06-D3(BJ)": 0.03, "rev-vdW-DF2": -0.14, "RPBE": 0.27, "ωB97M-V on a cluster": 0.13}, {"member": "CH₃", "note": "Its own record lists a doubt.", "r²SCAN+rVV10": 0.18, "CCSD(T) on a cluster": 0.35, "HSE06-D3(BJ)": 0.16, "rev-vdW-DF2": 0.03, "RPBE": 0.38, "ωB97M-V on a cluster": 0.34}, {"member": "NF₂", "note": "Its own record lists a doubt.", "r²SCAN+rVV10": 0.64, "CCSD(T) on a cluster": 0.89, "HSE06-D3(BJ)": 0.76, "rev-vdW-DF2": 0.54, "RPBE": 0.96, "ωB97M-V on a cluster": 0.89}], "agreement": {"margin": 0.03, "all methods but CCSD(T) on a cluster and RPBE and ωB97M-V on a cluster": {"on_each_member's_sign": {"agree": 1, "disagree": 0, "too_close_to_tell": 2}, "on_each_pair's_order": {"agree": 3, "disagree": 0}}, "all methods": {"on_each_member's_sign": {"agree": 1, "disagree": 1, "too_close_to_tell": 1}, "on_each_pair's_order": {"agree": 3, "disagree": 0}}, "HSE06-D3(BJ) against r²SCAN+rVV10": {"on_each_member's_sign": {"agree": 2, "disagree": 0, "too_close_to_tell": 1}, "on_each_pair's_order": {"agree": 3, "disagree": 0}, "mean_difference": 0.06, "mean_absolute_difference_as_percent_of_the_mean_size": 25.3, "mean_absolute_difference_in_changes_between_members_as_percent_of_their_mean_size": 20.3}, "rev-vdW-DF2 against r²SCAN+rVV10": {"on_each_member's_sign": {"agree": 2, "disagree": 0, "too_close_to_tell": 1}, "on_each_pair's_order": {"agree": 3, "disagree": 0}, "mean_difference": -0.113, "mean_absolute_difference_as_percent_of_the_mean_size": 39.1, "mean_absolute_difference_in_changes_between_members_as_percent_of_their_mean_size": 8.7}, "CCSD(T) on a cluster against r²SCAN+rVV10": {"on_each_member's_sign": {"agree": 2, "disagree": 1}, "on_each_pair's_order": {"agree": 3, "disagree": 0}, "mean_difference": 0.21, "mean_absolute_difference_as_percent_of_the_mean_size": 72.4, "mean_absolute_difference_in_changes_between_members_as_percent_of_their_mean_size": 11.6}, "RPBE against r²SCAN+rVV10": {"on_each_member's_sign": {"agree": 2, "disagree": 1}, "on_each_pair's_order": {"agree": 3, "disagree": 0}, "mean_difference": 0.28, "mean_absolute_difference_as_percent_of_the_mean_size": 96.6, "mean_absolute_difference_in_changes_between_members_as_percent_of_their_mean_size": 17.4}, "ωB97M-V on a cluster against r²SCAN+rVV10": {"on_each_member's_sign": {"agree": 2, "disagree": 1}, "on_each_pair's_order": {"agree": 3, "disagree": 0}, "mean_difference": 0.197, "mean_absolute_difference_as_percent_of_the_mean_size": 67.8, "mean_absolute_difference_in_changes_between_members_as_percent_of_their_mean_size": 13.0}}}, {"quantity": "the adsorption energy, in eV", "methods_and_checks": ["Plane-wave PAW DFT on slabs in VASP 6.6.1, with no zero-point terms. A learned potential proposed the structures, r²SCAN+rVV10 converged them, and any other method is a single point on those. For five abstractions of H from silanes and germane by H or Br atoms in the gas, whose measured activation energies are 0.03 to 0.22 eV, r²SCAN+rVV10 and HSE06-D3(BJ) gave no barrier, and CCSD(T) on r²SCAN+rVV10's paths was 67% too low, so all missed our mark. These checks, and any counts of repeated searches, are from calculations in our DFT code, another code. The quickest 26 of 28 steps that were searched afresh in both codes had the same sort of outcome, though in one a search found only a part of the path. Their r²SCAN+rVV10 barriers and other energies differed by a mean 0.018 eV (under 2%), and by at most 0.05 eV but for two reaction energies (0.13 and 0.28 eV), whose searches probably found different products. The other 2 weren't compared. RPBE has no dispersion term, so can put a state that dispersion binds, as it does a large adsorbed molecule, far too high. The methods' agreement is therefore also counted without it. A value “on a cluster” is a hybrid's on the slab, corrected to the named method on a cluster that is cut from it, and so isn't independent of that hybrid's."], "members": [{"member": "CF₃", "note": "Its own record lists a doubt.", "r²SCAN+rVV10": -0.2, "CCSD(T) on a cluster": -0.16, "HSE06-D3(BJ)": -0.17, "rev-vdW-DF2": -0.18, "RPBE": 0.1, "ωB97M-V on a cluster": -0.17}, {"member": "CH₃", "note": "Its own record lists a doubt.", "r²SCAN+rVV10": -0.11, "CCSD(T) on a cluster": -0.12, "HSE06-D3(BJ)": -0.15, "rev-vdW-DF2": -0.13, "RPBE": 0.04, "ωB97M-V on a cluster": -0.13}, {"member": "NF₂", "note": "Its own record lists a doubt.", "r²SCAN+rVV10": -0.14, "CCSD(T) on a cluster": -0.12, "HSE06-D3(BJ)": -0.13, "rev-vdW-DF2": -0.17, "RPBE": 0.04, "ωB97M-V on a cluster": -0.12}], "agreement": {"margin": 0.03, "all methods but CCSD(T) on a cluster and RPBE and ωB97M-V on a cluster": {"on_each_member's_sign": {"agree": 3, "disagree": 0}, "on_each_pair's_order": {"agree": 0, "disagree": 0, "too_close_to_tell": 3}}, "all methods": {"on_each_member's_sign": {"agree": 0, "disagree": 3}, "on_each_pair's_order": {"agree": 0, "disagree": 2, "too_close_to_tell": 1}}, "HSE06-D3(BJ) against r²SCAN+rVV10": {"on_each_member's_sign": {"agree": 3, "disagree": 0}, "on_each_pair's_order": {"agree": 1, "disagree": 0, "too_close_to_tell": 2}, "mean_difference": 0.0, "mean_absolute_difference_as_percent_of_the_mean_size": 17.8, "mean_absolute_difference_in_changes_between_members_as_percent_of_their_mean_size": 77.8}, "rev-vdW-DF2 against r²SCAN+rVV10": {"on_each_member's_sign": {"agree": 3, "disagree": 0}, "on_each_pair's_order": {"agree": 1, "disagree": 0, "too_close_to_tell": 2}, "mean_difference": -0.01, "mean_absolute_difference_as_percent_of_the_mean_size": 15.6, "mean_absolute_difference_in_changes_between_members_as_percent_of_their_mean_size": 55.6}, "CCSD(T) on a cluster against r²SCAN+rVV10": {"on_each_member's_sign": {"agree": 3, "disagree": 0}, "on_each_pair's_order": {"agree": 2, "disagree": 0, "too_close_to_tell": 1}, "mean_difference": 0.0167, "mean_absolute_difference_as_percent_of_the_mean_size": 15.6, "mean_absolute_difference_in_changes_between_members_as_percent_of_their_mean_size": 55.6}, "RPBE against r²SCAN+rVV10": {"on_each_member's_sign": {"agree": 0, "disagree": 3}, "on_each_pair's_order": {"agree": 0, "disagree": 2, "too_close_to_tell": 1}, "mean_difference": 0.21, "mean_absolute_difference_as_percent_of_the_mean_size": 140.0, "mean_absolute_difference_in_changes_between_members_as_percent_of_their_mean_size": 166.7}, "ωB97M-V on a cluster against r²SCAN+rVV10": {"on_each_member's_sign": {"agree": 3, "disagree": 0}, "on_each_pair's_order": {"agree": 2, "disagree": 0, "too_close_to_tell": 1}, "mean_difference": 0.01, "mean_absolute_difference_as_percent_of_the_mean_size": 15.6, "mean_absolute_difference_in_changes_between_members_as_percent_of_their_mean_size": 55.6}}}, {"quantity": "the reaction energy, in eV", "methods_and_checks": ["Plane-wave PAW DFT on slabs in VASP 6.6.1, with no zero-point terms. A learned potential proposed the structures, r²SCAN+rVV10 converged them, and any other method is a single point on those. For five abstractions of H from silanes and germane by H or Br atoms in the gas, whose measured activation energies are 0.03 to 0.22 eV, r²SCAN+rVV10 and HSE06-D3(BJ) gave no barrier, and CCSD(T) on r²SCAN+rVV10's paths was 67% too low, so all missed our mark. These checks, and any counts of repeated searches, are from calculations in our DFT code, another code. The quickest 26 of 28 steps that were searched afresh in both codes had the same sort of outcome, though in one a search found only a part of the path. Their r²SCAN+rVV10 barriers and other energies differed by a mean 0.018 eV (under 2%), and by at most 0.05 eV but for two reaction energies (0.13 and 0.28 eV), whose searches probably found different products. The other 2 weren't compared. RPBE has no dispersion term, so can put a state that dispersion binds, as it does a large adsorbed molecule, far too high. The methods' agreement is therefore also counted without it. A value “on a cluster” is a hybrid's on the slab, corrected to the named method on a cluster that is cut from it, and so isn't independent of that hybrid's."], "members": [{"member": "CF₃", "note": "Its own record lists a doubt.", "r²SCAN+rVV10": -0.25, "CCSD(T) on a cluster": -0.32, "HSE06-D3(BJ)": -0.24, "rev-vdW-DF2": -0.27, "RPBE": -0.3, "ωB97M-V on a cluster": -0.3}, {"member": "CH₃", "note": "Its own record lists a doubt.", "r²SCAN+rVV10": -0.29, "CCSD(T) on a cluster": -0.23, "HSE06-D3(BJ)": -0.3, "rev-vdW-DF2": -0.37, "RPBE": -0.41, "ωB97M-V on a cluster": -0.26}, {"member": "NF₂", "note": "Its own record lists a doubt.", "r²SCAN+rVV10": 1.14, "CCSD(T) on a cluster": 1.1, "HSE06-D3(BJ)": 1.14, "rev-vdW-DF2": 1.08, "RPBE": 1.06, "ωB97M-V on a cluster": 1.12}], "agreement": {"margin": 0.03, "all methods but CCSD(T) on a cluster and RPBE and ωB97M-V on a cluster": {"on_each_member's_sign": {"agree": 3, "disagree": 0}, "on_each_pair's_order": {"agree": 3, "disagree": 0}}, "all methods": {"on_each_member's_sign": {"agree": 3, "disagree": 0}, "on_each_pair's_order": {"agree": 2, "disagree": 1}}, "HSE06-D3(BJ) against r²SCAN+rVV10": {"on_each_member's_sign": {"agree": 3, "disagree": 0}, "on_each_pair's_order": {"agree": 3, "disagree": 0}, "mean_difference": 0.0, "mean_absolute_difference_as_percent_of_the_mean_size": 1.2, "mean_absolute_difference_in_changes_between_members_as_percent_of_their_mean_size": 1.4}, "rev-vdW-DF2 against r²SCAN+rVV10": {"on_each_member's_sign": {"agree": 3, "disagree": 0}, "on_each_pair's_order": {"agree": 3, "disagree": 0}, "mean_difference": -0.0533, "mean_absolute_difference_as_percent_of_the_mean_size": 9.5, "mean_absolute_difference_in_changes_between_members_as_percent_of_their_mean_size": 4.2}, "CCSD(T) on a cluster against r²SCAN+rVV10": {"on_each_member's_sign": {"agree": 3, "disagree": 0}, "on_each_pair's_order": {"agree": 2, "disagree": 1}, "mean_difference": -0.0167, "mean_absolute_difference_as_percent_of_the_mean_size": 10.1, "mean_absolute_difference_in_changes_between_members_as_percent_of_their_mean_size": 9.1}, "RPBE against r²SCAN+rVV10": {"on_each_member's_sign": {"agree": 3, "disagree": 0}, "on_each_pair's_order": {"agree": 3, "disagree": 0}, "mean_difference": -0.0833, "mean_absolute_difference_as_percent_of_the_mean_size": 14.9, "mean_absolute_difference_in_changes_between_members_as_percent_of_their_mean_size": 4.9}, "ωB97M-V on a cluster against r²SCAN+rVV10": {"on_each_member's_sign": {"agree": 3, "disagree": 0}, "on_each_pair's_order": {"agree": 2, "disagree": 1}, "mean_difference": -0.0133, "mean_absolute_difference_as_percent_of_the_mean_size": 6.0, "mean_absolute_difference_in_changes_between_members_as_percent_of_their_mean_size": 5.6}}}]}